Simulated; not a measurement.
{"formula": "AuGaTe2", "space_group": "Pna2_1", "property": "band gap", "method": {"name": "HSE06, without phonons or spin–orbit coupling, but for the values that name the coupling", "program": "dft", "known_error": "In our tests on 27 semiconductors to which it gave under 1 eV, HSE06 missed the measured gap by 0.2 eV on average."}, "notes": ["The change that spin–orbit coupling makes to the gap is from HSE06 made self-consistent with it.", "The gap with the coupling is the one to compare with measurement.", "In our tests on 16 gaps under 4 eV, HSE06 with the coupling was 0.2 eV narrower than measured on average, and it can be 1 eV narrower in an ionic crystal."], "caution": "Some of these results are doubtful; see the notes after them.", "structure": {"cell": {"a": 7.514, "b": 8.726, "c": 7.2}, "sites": [["Au", "4a", 0.1008, 0.1315, 0], ["Ga", "4a", 0.0769, 0.6289, 0.0164], ["Te", "4a", 0.0694, 0.6214, 0.6482], ["Te", "4a", 0.088, 0.1216, 0.6277]], "relaxed_in": "r²SCAN+rVV10", "starting_structure": "a calculated one from the Alexandria database"}, "values": {"band_gap_eV": 0.46, "gap_type": "direct", "valence_top_at": "Γ", "conduction_bottom_at": "Γ", "least_direct_gap_eV": 0.46, "band_gap_with_spin_orbit_eV": 0.25, "least_direct_gap_with_spin_orbit_eV": 0.25}, "ground_state": {"method": "r²SCAN+rVV10", "program": "dft", "energy_above_hull_meV_per_atom": 43, "band_gap_eV": 0.0, "band_gap_with_spin_orbit_eV": 0.0, "magnetic_order": "none"}, "notes_on_the_results": {"notes": ["In so narrow a gap the coupling may have inverted the bands, which this calculation doesn't check.", "The remaining notes are on the crystal's structure and ground state.", "Another structure of this formula, one built by analogy with a form of AuAlTe₂, in space group Ibam, lies 40 meV per atom below the crystal.", "The ground state's bands, in r²SCAN+rVV10, touch or overlap only slightly, and that functional can close a real gap."]}, "run_times": {"this_property": ["HSE06 single point with band energies, 2 runs (16 atoms, 36 k-points): 31 s (bands at 2 k-points) and 64 s (bands at 5 k-points) on 32 vCPUs (Intel Xeon).", "HSE06 single point with band energies, 4 runs (16 atoms): from 14 s (8 k-points, bands at 1 k-point) to 81 s (3×3×3 k-mesh, bands at 7 k-points) on 16 vCPUs, summing to 3.4 min.", "HSE06+SOC single point with band energies, 4 runs (16 atoms, 3×3×3 k-mesh): from 12 min (bands at 1 k-point) to 20 min (bands at 7 k-points) on 8 vCPUs (Intel Xeon), summing to 70 min.", "Together these used 11 vCPU-hours."]}}